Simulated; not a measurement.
{"formula": "CsClF4", "space_group": "I4/mcm", "property": "orbital make-up of the electronic states", "method": {"name": "r²SCAN, with Löwdin's projections of the states", "program": "our DFT code", "known_error": "In our tests on 61 crystals, our DFT code and VASP agreed within 0.05 eV on a centre and 1 point on a share nine times in ten, but another choice of orbitals often changes a share by 10 to 60% of itself, and typically moves a centre by 0.1 eV, or by 0.3 for an early metal's d and 0.7 for a metal's p."}, "notes": ["Our DFT code projects the states on free atoms' orbitals, made orthogonal by Löwdin's method, and our own script averages over energy, so counts and shares are approximate.", "A shell's centre is the mean energy of the middle 80% of its filled states, over all its element's atoms, and its marks are the means around their 10% and 90% points. Its count includes its share of the bonds, so a formally empty shell has one too.", "What a shell has below the lowest energy that is counted, as in the 2s bands of N, O and F, is left out, so its count can be short.", "Energies are from the valence-band top, and states are counted down to −12 eV, or −17 for Cs 5p. A shell may have gaps between its marks, so its centre is a mean and needn't be a level. Weight in a distant band can pull a mark far out, and the centre too.", "The shares of the highest filled and the lowest empty state are means over any states that are degenerate with them. Those within 0.3 eV can differ, since a flatter band nearby can outweigh that state.", "The rest of the states lies in shells that aren't named, such as most elements' outer s, or in no orbital, as between the atoms. Most metals' empty p shells aren't projected on, so their neighbours' counts and shares take in part of that weight.", "The empty d shell of Cs isn't projected on, so the other atoms' shares take in part of that weight.", "These states are calculated without spin–orbit coupling, which would split Cs 5p.", "The remaining notes are on the crystal's structure and ground state.", "The gap of a halide in r²SCAN is typically 25 to 35% too narrow, by our tests."], "values": {"filled_shells": {"Cs 5p": {"electrons_per_atom": 6.0, "centre_eV": -5.05, "lower_mark_eV": -5.4, "upper_mark_eV": -3.8}, "Cl 3p": {"electrons_per_atom": 3.5, "centre_eV": -4.45, "lower_mark_eV": -6.8, "upper_mark_eV": -0.1}, "F 2p": {"electrons_per_atom": 5.4, "centre_eV": -2.52, "lower_mark_eV": -5.7, "upper_mark_eV": -1.0}}, "shares_within_0.3_eV_of_the_valence_band_top_percent": {"F 2p": 53, "Cl 3p": 46, "the rest": 1}, "shares_within_0.3_eV_of_the_conduction_band_bottom_percent": {"Cl 3p": 52, "F 2p": 40, "the rest": 8}, "shares_of_the_highest_filled_state_percent": {"F 2p": 54, "Cl 3p": 44, "the rest": 2}, "shares_of_the_lowest_empty_state_percent": {"Cl 3p": 49, "F 2p": 37, "the rest": 15}}, "structure": {"cell": {"a": 6.665, "c": 11.638}, "sites": [["Cs", "4a", 0, 0, 0.25], ["Cl", "4d", 0, 0.5, 0], ["F", "16l", 0.1364, 0.6364, 0.1102]], "relaxed_in": "r²SCAN", "starting_structure": "a calculated one, made by putting other elements into a structure from the Materials Project or the Crystallography Open Database and relaxing it with the learned potential PET-OMat"}, "ground_state": {"method": "r²SCAN", "program": "our DFT code", "energy_above_hull_meV_per_atom": 15, "magnetic_order": "none"}, "notes_on_the_results": {"notes": ["The highest energy at which Cs 5p holds most of the states is −4.82 eV, and the next band begins 0.20 eV above that.", "The remaining notes are on the crystal's structure and ground state.", "The crystal lies 15 meV per atom above another structure of this formula, one from Alexandria in space group C2/c."]}, "run_times": {"this_property": ["Our DFT code, r²SCAN single point with density of states (12 atoms, 5×5×5 k-mesh, 10×10×10 k-mesh for the density of states): 13 s on 16 vCPUs (Intel Xeon)."]}}